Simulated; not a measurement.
{"formula": "ErSi", "space_group": "Cmcm", "property": "relaxed structure and ground state", "method": {"name": "PBE+D3", "program": "our DFT code", "in_general": "The crystal is relaxed with density functional theory in our DFT code, a plane-wave PAW code, using PBE+D3, with spin. That is PBE, a GGA functional, with the D3(BJ) correction for dispersion forces. DFT starts from a learned potential's guess (PET-MAD or PET-OMat) where that lies near the starting structure, and from the starting structure too where the guess goes far. A few collinear magnetic orders are tried wherever a moment survives, and the relaxation keeps the starting symmetry unless such an order lowers it. All this is at 0 K, for perfectly ordered crystals, without zero-point energy, spin–orbit coupling or a Hubbard U.", "caveats": ["Holding 4f in the core can leave false steps in formation energy against La and Lu, which keep it in the valence. We haven't measured them in PBE+D3. A frozen 4f shell overstates the lanthanides' contraction. In our r²SCAN tests against measured cells, insulators' volumes were typically 2% too large with Pr or Nd and 1 to 2% too small with Dy to Tm, against 0.5% too large with Y, La or Lu.", "Our PAW files hold the 4f electrons of Er in the core, as those of a trivalent ion, so its 4f moments and levels are left out unless a method treats that shell by name."]}, "notes": ["Er is calculated as trivalent, with its 4f electrons held in the core, so their moment and levels are left out. Its PAW file is pslibrary's, regenerated by Quantum ESPRESSO 7.5's atomic code with an added f projector that was set by agreement with VASP.", "Holding 4f in the core can leave false steps in formation energy against La and Lu, which keep it in the valence. We haven't measured them in PBE+D3. A frozen 4f shell overstates the lanthanides' contraction. In our r²SCAN tests against measured cells, insulators' volumes were typically 2% too large with Pr or Nd and 1 to 2% too small with Dy to Tm, against 0.5% too large with Y, La or Lu."], "values": {"volume_Å3_per_atom": 20.32, "density_g_per_cm3": 7.98, "formation_energy_eV_per_atom": -0.894, "band_gap_eV": 0.0, "magnetic_order_without_4f_moments": "none"}, "structure": {"cell": {"a": 4.184, "b": 10.324, "c": 3.762}, "sites": [["Er", "4c", 0, 0.141, 0.25], ["Si", "4c", 0, 0.4226, 0.25]], "relaxed_in": "PBE+D3", "starting_structure": "a measured one from the Crystallography Open Database", "before_relaxation": {"space_group": "Cmcm", "cell": {"a": 4.195, "b": 10.353, "c": 3.779}, "sites": [["Er", "4c", 0, 0.142, 0.25], ["Si", "4c", 0, 0.413, 0.25]]}}, "measured": ["Measured at an unlisted temperature: a = 4.195 Å, b = 10.353 Å and c = 3.779 Å (Thuéry et al., Journal of Magnetism and Magnetic Materials 109, 197, 1992; COD 1528129). The relaxed volume is 1.0% smaller. In the measured cell, the relaxed fractional coordinates put every atom within 0.10 Å of its measured place."], "notes_on_the_results": {"notes": ["Relaxed ErSi: space group Cmcm, 4 atoms in the primitive cell, 20.32 Å³ per atom, 7.98 g/cm³", "Neighbours: Er has 7 Si (4 at 2.89, 1 at 2.91 and 2 at 3.08 Å) and 6 Er (2 at 3.47 and 4 at 3.60 Å). Si has 2 Si at 2.47 Å (99° apart) and 7 Er (4 at 2.89, 1 at 2.91 and 2 at 3.08 Å).", "Formation energy: −0.894 eV per atom, from hcp Er (space group P6_3/mmc) and Si (space group Fd-3m).", "Magnetism: no moments. No lower state came from starting with parallel spins. Er's 4f moment is left out, since its 4f electrons are held in the core.", "Band gap (PBE+D3): none, so it is a metal. The density of states at the Fermi level, averaged over about 0.1 eV, is 0.49 per eV per atom."]}, "run_times": {"this_calculation": ["Our DFT code, PBE+D3 single point, 4 runs (4 atoms): from 1 s (400 k-points, light settings) to 13 s (400 k-points, spin-polarised, light settings) on 4 vCPUs, summing to 24 s.", "Our DFT code, PBE+D3 relaxation (4 atoms, 448 k-points, 6 steps): 9 s on 4 vCPUs (AMD EPYC).", "Our DFT code, PBE+D3 relaxation (4 atoms, 2,688 k-points, 4 steps): 13 s on 16 vCPUs (Intel Xeon).", "Our DFT code, PBE+D3 single point with band energies (4 atoms, 576 k-points, bands at 415 k-points): 6 s on 4 vCPUs (AMD EPYC).", "s-dftd3, D3 dispersion energies at several volumes (4 atoms): 1 s on 4 vCPUs (AMD EPYC).", "Together these used 6.1 vCPU-minutes."]}}